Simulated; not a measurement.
{"formula": "Mg3PtAl3Si2", "space_group": "P-62m", "property": "plasma frequency and Fermi velocity", "method": {"name": "r²SCAN", "program": "The DFT code and BoltzTraP2 26.3.1", "known_error": "In our tests on 28 metals, its plasma frequencies missed the measured ones by 13% in the median and were mostly too high, most of all in the magnets Fe and FeSn, at 1.7 and 2.6 times the measured."}, "notes": ["BoltzTraP2 interpolated the bands from 126 irreducible k-points. The sums over the Fermi surface are at 300 K, without spin–orbit coupling. The plasma frequency is Drude's, unscreened. All electrons are taken to have one mean free path λ, which isn't calculated. Correlations that make electrons heavier are left out."], "values": {"plasma_frequency_eV": 4.32, "rms_fermi_velocity_1e5_m_per_s": 8.03, "resistivity_times_mean_free_path_1e-16_ohm_m2": 22.4, "lowest_plasma_frequency_eV": 3.85, "highest_plasma_frequency_eV": 5.13, "resistivity_times_mean_free_path_along_best_axis_1e-16_ohm_m2": 17.6, "resistivity_times_mean_free_path_along_worst_axis_1e-16_ohm_m2": 25.9}, "structure": {"cell": {"a": 6.689, "c": 3.978}, "sites": [["Mg", "3f", 0.405, 0, 0], ["Pt", "1a", 0, 0, 0], ["Al", "3g", 0.7525, 0, 0.5], ["Si", "2d", "1/3", "2/3", 0.5]], "relaxed_in": "r²SCAN", "starting_structure": "a calculated one from the Alexandria database"}, "ground_state": {"method": "r²SCAN", "program": "dft", "energy_above_hull_meV_per_atom": 0, "magnetic_order": "none"}, "notes_on_the_results": {"notes": ["The plasma frequency is 3.85 eV in the ab plane and 5.13 along c, with a root mean square of 4.32. On their own k-mesh, these sums have 0.19 states per eV and atom at the Fermi level.", "The resistivity times λ is 25.9 × 10⁻¹⁶ Ω m² in the ab plane and 17.6 along c, with a harmonic mean of 22.4."]}, "run_times": {"this_property": ["r²SCAN single point with band energies, 2 runs (9 atoms, 360 k-points): 22 s (bands at 56 k-points) and 32 s (bands at 126 k-points) on 4 vCPUs (AMD EPYC).", "r²SCAN single point with band energies (9 atoms, 360 k-points, bands at 320 k-points): 12 s on 16 vCPUs (AMD EPYC).", "BoltzTraP2, band interpolation and Boltzmann transport, 2 runs (9 atoms, 6 bands): 10 s (56 irreducible k-points) and 12 s (126 irreducible k-points) on 4 vCPUs (Intel Xeon).", "Together these used 8.3 vCPU-minutes."]}}